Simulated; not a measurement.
{"fragment": "H", "formula": "H", "covered_by": "Cl*, 6 in the cell, or 6.0 a nm²", "face": "Rh(111)", "about": "Part of a network of reactions for the thermal atomic layer deposition of Rh on itself. The slab was cut from the crystal at rev-vdW-DF2's lattice (a = 3.811 Å), and is 6.6 Å thick, with its lowest 50% of atoms held. In rev-vdW-DF2's tests of this slab with Cl, CO and an adatom, a finer k-mesh than the energies' moved an energy of adsorption by up to 0.01 eV (0.6%), a wider cell (where the site was the same) by 0.04 eV (2.1%), and more held layers by 0.06 eV (3.0%), where the percentages are of those energies' mean size. The clean slab has no moment in rev-vdW-DF2, but r²SCAN+rVV10 has a magnetic state that is 3 meV an atom lower, which isn't used.", "method": "Plane-wave PAW DFT in our DFT code. rev-vdW-DF2 made the structures and vibrations, from starts that learned potentials proposed, and r²SCAN+rVV10, optB88-vdW and RPBE are single points on those structures. optB88-vdW is close kin to rev-vdW-DF2, so their agreement shows little. RPBE has no dispersion, so it binds large fragments too weakly, to the slab and to each other. A star marks what is adsorbed. Energies are electronic, with no zero-point energy unless they say so. PET-MAD ran with D3 dispersion. The slab is Rh64, with its lowest 32 atoms held, in a cell of 1.01 nm² by 22.5 Å, with a dipole correction. Its k-mesh is 2×2 shifted for structures and 3×3 shifted for energies, which are extrapolated from a Gaussian smearing of 0.2 eV. Each energy had a search for lower electronic states. rev-vdW-DF2's also tested for a magnet, and the other methods have spin only where it found one. In a bond or a structure the slab's atoms are marked (s) and the layer's (l), and z is from the slab's highest atom under the layer alone. Atoms count as bonded within 1.22 times the sum of their covalent radii plus 0.1 Å, and hollows of different stacking aren't told apart. Wavenumbers are with the slab held still, so by the reduced mass the stretch of a bond to one of its atoms is too low, by up to about half where that atom is much the lighter. The layer is held still too, so the stretch of a heavy atom's bond to one of its light atoms can be several times too low. The layer's copies are spectators, and whatever the equation names is added to them. Every structure has that same count, which stay whole on the slab but are arranged anew, and its energy is taken against the layer alone, as its own search arranged it, which needn't be the lowest way. What is added can squeeze the spectators into the rest of a small cell, which can cost more than on a wide face at this coverage. Only a metal atom that is added, bare or in a complex, may bond to spectators, and not if one of its ligands is their like. Any other bond to one counts as another species, and so as another step. Whether such a layer would form, or last at a process's temperature, isn't tested here.", "the_layer_alone_in_rev-vdW-DF2": {"copies_by_their_bonds": {"Cl to 3 Rh": 4, "Cl to 2 Rh": 2}}, "known_errors": ["Against 9 binding energies of H, O and small molecules on Ru, Rh and Ir, derived from measurements, the mean absolute error was 0.33 eV (29% of the mean size) in rev-vdW-DF2, 0.49 (43%) in r²SCAN+rVV10, 0.33 (29%) in optB88-vdW and 0.29 (25%) in RPBE. In rev-vdW-DF2, all of them were too strong. RPBE's error is mostly that of NH₃ and two alkanes, which it binds too weakly or not at all. In rev-vdW-DF2, 7 differences between them of over 0.2 eV (0.61 on average) were 25% off, and 100% had the right sign. So rev-vdW-DF2 missed our pass mark (0.2 eV and 25%, with differences under 50% off and 85% right in sign). Trends between faces are barely tested. No measured case had a halogen, a precursor or a large ligand, or was on Mo or a compound.", "That check is of clean faces. Among spectators only two values were checked, water's binding among O on Ru and CO's barrier to burning among O on Rh (with 0.44 of a layer, against the measured 0.5), and the mean absolute error was 0.18 eV (20% of the mean size) in rev-vdW-DF2, 0.33 (37%) in r²SCAN+rVV10, 0.18 (21%) in optB88-vdW and 0.27 (30%) in RPBE. These are too few for a pass.", "A lower arrangement may exist. A fragment that is no step's reactant has seldom had such a start.", "Of 161 random states and tops on covered faces, a search twice as long from another seed found one lower by over 0.1 eV for 29 (18%), by 1.12 eV at most, and only a higher one for 25. It found one for 1 of the 2 that had none.", "In 14 random cases with no spin in the narrower cells, VASP's r²SCAN+rVV10 gave the saddles' heights over their two ends within 0.008 eV of this program's on average (1.0% of their mean size), and 0.04 eV at worst."], "search": "The learned potential PET-MAD relaxed 72 starts, and then 32 changes to the lowest. Some were set aside, as it bonded to a spectator (6 starts). Another learned potential relaxed the lowest again. DFT relaxed 5 of the proposed structures.", "reaction": "0.5 H2(g) → H*", "its_energy_eV": {"covered": {"rev-vdW-DF2": -0.33, "r²SCAN+rVV10": -0.45, "optB88-vdW": -0.27, "RPBE": -0.16, "range": "0.29 eV, 96% of their mean size (0.18 eV without RPBE)", "signs": "agree"}, "clean": {"rev-vdW-DF2": -0.52, "r²SCAN+rVV10": -0.64, "optB88-vdW": -0.46, "RPBE": -0.37}}, "rise_from_the_clean_face_eV": {"rev-vdW-DF2": 0.19, "r²SCAN+rVV10": 0.19, "optB88-vdW": 0.19, "RPBE": 0.21, "range": "0.02 eV, 10% of their mean size (0.00 eV without RPBE)", "signs": "agree"}, "in_rev-vdW-DF2": {"bonded": "H to 3 Rh", "bonded_on_the_clean_face": "H to 3 Rh", "bonds_to_the_slab_Å": {"H1–Rh(s)": [1.79, 1.84, 1.85]}, "bader_charge_e": -0.13, "work_function_eV": {"the_layer_alone": 5.45, "with_it": 5.45}, "wavenumbers_cm-1": "733 873 1181", "to_the_nearest_spectators_Å": ["H1–Cl(l) 2.97", "H1–Cl(l) 3.24", "H1–Cl(l) 3.29"], "structure_Å": "H1 0.00 0.00 0.94; Rh(s) -0.03 -1.59 0.00; Rh(s) -1.40 0.78 0.02; Rh(s) 1.32 0.79 0.01; Cl(l) -2.82 -0.12 1.84; Cl(l) -0.17 -3.09 1.90; Cl(l) 2.67 1.68 1.89"}, "run_times": ["a search for a fragment's layers with the learned potential PET-MAD (80 atoms): 1,320 s on 16 vCPUs (AMD EPYC).", "anneals by molecular dynamics, and relaxations with a learned potential, and not DFT (70 atoms): 82 s on one shared H100.", "relaxations with a learned potential, and not DFT, 2 runs (70 to 71 atoms): 1 to 2 s each on one shared H100.", "rev-vdW-DF2 relaxation of a slab in our DFT code, 9 runs (70 to 71 atoms): 43 to 283 s each on 16 vCPUs (AMD EPYC, Intel Xeon).", "rev-vdW-DF2 single point on a slab in our DFT code, with a search for lower electronic states, 3 runs (70 to 71 atoms): 22 to 335 s each on 16 vCPUs (AMD EPYC, Intel Xeon).", "a search for a fragment's poses with the learned potential PET-MAD (65 atoms): 43 s on 16 vCPUs (AMD EPYC).", "a search for a fragment's poses among spectators with the learned potential PET-MAD (71 atoms): 182 s on 16 vCPUs (Intel Xeon).", "r²SCAN+rVV10 single point on a slab in our DFT code, with a search for lower electronic states, 2 runs (70 to 71 atoms): 106 to 118 s each on 16 vCPUs (AMD EPYC).", "optB88-vdW single point on a slab in our DFT code, with a search for lower electronic states, 2 runs (70 to 71 atoms): 40 to 60 s each on 16 vCPUs (AMD EPYC).", "RPBE single point on a slab in our DFT code, with a search for lower electronic states, 2 runs (70 to 71 atoms): 27 to 71 s each on 16 vCPUs (AMD EPYC, Intel Xeon).", "rev-vdW-DF2 force constants of an adsorbate by finite differences in our DFT code (71 atoms): 72 s on 16 vCPUs (AMD EPYC)."]}